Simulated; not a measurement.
{"formula": "Na3PaU2Te6", "space_group": "C2/m", "property": "orbital make-up of the electronic states", "method": {"name": "r²SCAN+rVV10, with Löwdin's projections of the states", "program": "our DFT code", "known_error": "In our tests on 61 crystals, our DFT code and VASP agreed within 0.05 eV on a centre and 1 point on a share nine times in ten, but another choice of orbitals often changes a share by 10 to 60% of itself, and typically moves a centre by 0.1 eV, or by 0.3 for an early metal's d and 0.7 for a metal's p."}, "notes": ["Our DFT code projects the states on free atoms' orbitals, made orthogonal by Löwdin's method, and our own script averages over energy, so counts and shares are approximate.", "A shell's centre is the mean energy of the middle 80% of its filled states, over all its element's atoms, and its marks are the means around their 10% and 90% points. Its count includes its share of the bonds, so a formally empty shell has one too.", "Energies are from the Fermi level, and states are counted down to −12 eV, or −17 for Pa 6d, U 6d, Te 5s and Te 5p. A shell may have gaps between its marks, so its centre is a mean and needn't be a level. Weight in a distant band can pull a mark far out, and the centre too.", "In reality the 5f states of Pa and U are much changed by spin–orbit coupling and by correlation, which are left out, so their figures are only a rough guide.", "Densities of states are of both spins, and are converged to about 5%, except beside narrow peaks and in dips. Those at the Fermi level are averaged over about 0.1 eV, so beside a steep edge they take in its tail.", "The rest of the states lies in shells that aren't named, such as most elements' outer s, or in no orbital, as between the atoms. Most metals' empty p shells aren't projected on, so their neighbours' counts and shares take in part of that weight.", "The d shells of Pa and U are wide enough to take in part of the neighbours' states, so their weight in the filled states and at the Fermi level can be too high.", "These states are calculated without spin–orbit coupling, which would split Te 5p.", "The remaining notes are on the crystal's structure and ground state.", "Few compounds of Pa have been made, so a missing competing phase is likelier than usual.", "A partly filled 5f shell has several states in r²SCAN, and a calculation can end in one that is up to 0.1 eV per atom above the lowest, with another gap and another ranking of the magnetic orders. In our tests, r²SCAN's volumes for metals with moments on uranium, plutonium or americium ran from 6% too small to 15% too large.", "The ground state's moments on protactinium and uranium are the spins alone, without the orbital moments that spin–orbit coupling brings. The real moments on protactinium and uranium, and their order, may be quite different, and in many such metals they vanish.", "DFT can miss strong correlation in the 5f bands of protactinium and uranium, so the real states at the Fermi level may be quite different.", "r²SCAN+rVV10 can give a metal moments that are too large, or that the real one lacks, and can choose the wrong order."], "caution": "The crystal's structure or ground state is in some doubt; see the notes after the results.", "structure": {"cell": {"a": 7.604, "b": 13.269, "c": 8.001, "beta": 108.69}, "sites": [["Na", "2a", 0, 0, 0], ["Na", "4g", 0, 0.3319, 0], ["Pa", "2d", 0, 0.5, 0.5], ["U", "4h", 0, 0.1657, 0.5], ["Te", "4i", 0.2516, 0, 0.745], ["Te", "8j", 0.2461, 0.3347, 0.7438]], "relaxed_in": "r²SCAN+rVV10", "starting_structure": "a calculated one from the Alexandria database"}, "values": {"filled_shells": {"Pa 6d": {"electrons_per_atom": 2.5, "centre_eV": null, "lower_mark_eV": null, "upper_mark_eV": -1.2}, "Pa 5f": {"electrons_per_atom": 1.9, "centre_eV": -0.9, "lower_mark_eV": -3.1, "upper_mark_eV": -0.1}, "U 6d": {"electrons_per_atom": 2.3, "centre_eV": null, "lower_mark_eV": null, "upper_mark_eV": -0.8}, "U 5f": {"electrons_per_atom": 3.1, "centre_eV": -0.95, "lower_mark_eV": -2.4, "upper_mark_eV": -0.6}, "Te 5s": {"electrons_per_atom": 1.7, "centre_eV": -11.64, "lower_mark_eV": -12.0, "upper_mark_eV": -10.8}, "Te 5p": {"electrons_per_atom": 4.6, "centre_eV": -3.27, "lower_mark_eV": -4.5, "upper_mark_eV": -2.3}}, "states_at_the_fermi_level_per_eV_per_atom": 0.27, "mean_states_per_eV_per_atom_in_ranges_from_the_fermi_level": {"−1.5 to 0 eV": 0.44, "−0.3 to 0 eV": 0.44, "0 to 0.3 eV": 0.38, "0 to 1.5 eV": 1.34}, "shares_at_the_fermi_level_percent": {"Pa 5f": 45, "U 6d": 23, "U 5f": 13, "Te 5p": 8, "Pa 6d": 7, "the rest": 3}, "states_at_the_fermi_level_per_eV_per_atom_of_its_element": {"Pa 6d": 0.23, "Pa 5f": 1.45, "U 6d": 0.37, "U 5f": 0.21, "Te 5s": 0.002, "Te 5p": 0.04}}, "ground_state": {"method": "r²SCAN+rVV10", "program": "our DFT code", "energy_above_hull_meV_per_atom": 8, "magnetic_order": "antiferromagnetic", "kind_of_order_is_decided_in_this_method": false}, "notes_on_the_results": {"notes": ["Part of Pa 6d lies far down, among the s bands, which pull its lower mark down to −10.7 eV, and can pull its centre too, which comes out at −4.06 eV, so neither is given as a value.", "Part of U 6d lies far down, among the s bands, which pull its lower mark down to −10.5 eV, and can pull its centre too, which comes out at −3.86 eV, so neither is given as a value.", "Within 1.5 eV of the Fermi level the density of states, per eV and atom and averaged over about 0.1 eV, is highest (2.55) at +1.35 eV. Unaveraged, it is under 0.002, as in a gap or a very light band, from about −1.82 to −1.02 eV.", "The remaining notes are on the crystal's structure and ground state.", "The magnetic order is undecided, since the lowest states are too close to rank with confidence.", "Spin–orbit coupling takes the ground state's density of states at the Fermi level from 0.27 to 0.34 per eV per atom."]}, "run_times": {"this_property": ["Our DFT code, r²SCAN+rVV10 single point with density of states (24 atoms, 108 k-points, 500-point k-mesh for the density of states, spin-polarised): 9.0 min on 16 vCPUs (Intel Xeon)."]}}